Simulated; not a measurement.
{"formula": "TiFeCuGa", "space_group": "F-43m", "property": "magnetic ground state among collinear orders", "method": {"name": "r²SCAN", "program": "dft", "known_error": "On metals of V to Ni other than oxides and halides in our tests, it told rightly whether a magnet has a net moment or is an antiferromagnet in 82 of 96, made strong magnets' net moments 14% too large on average, and gave moments to 13 of 22 that have no magnetic order. Its competing phases and elements may have used any of our builds. Put on one zero, their energies agreed within 0.13 meV per atom in nine of ten, but about one magnetic run in fifty ended in another state."}, "notes": ["The moments are spins alone, and a site's is that within a sphere whose radius is about 0.4 of its atom's shortest bond.", "r²SCAN puts the magnetic metals Cr, Fe and Co too low in energy beside many of their compounds, so one that has been made can seem unstable, most of all where that element is among its competing phases.", "Plain r²SCAN's moments in the antiferromagnetic metals that we tested were about right where the measured ones are large, but 1 to 2 μB too high where those are about 2 μB or less. Plain r²SCAN also gives moments, small or large, to many metals that have no magnetic order."], "caution": "Some of these results are doubtful; see the notes after them.", "structure": {"cell": {"a": 5.944}, "sites": [["Ti", "4a", 0, 0, 0], ["Fe", "4c", 0.25, 0.25, 0.25], ["Cu", "4d", 0.75, 0.75, 0.75], ["Ga", "4b", 0.5, 0.5, 0.5]], "relaxed_in": "r²SCAN", "starting_structure": "a calculated one from the Open Quantum Materials Database"}, "values": {"magnetic_order": "antiferromagnetic", "kind_of_order_is_decided_in_this_method": true, "net_moment_μB_per_formula_unit": 0.0, "site_moments_μB": {"Fe": [2.01, -2.01]}, "list_of_orders": [{"order": "the ground state's order (spins opposed in 2/3 of the Fe–Fe pairs at 4.21 Å and none at 5.95 Å)", "energy_meV_per_magnetic_atom": -45}, {"order": "spins opposed in 2/3 of the Fe–Fe pairs at 4.21 Å and 1/3 at 5.95 Å", "energy_meV_per_magnetic_atom": -45}, {"order": "parallel spins on Fe with Ti opposed", "energy_meV_per_magnetic_atom": 0}, {"order": "spins opposed in half of the Fe–Fe pairs at 4.21 Å and all at 5.95 Å", "energy_meV_per_magnetic_atom": 1.1}]}, "ground_state": {"method": "r²SCAN", "program": "dft", "energy_above_hull_meV_per_atom": 64}, "notes_on_the_results": {"notes": ["By their coarse meshes of k-points, the list's energies can be several meV off.", "Spins are opposed in 2/3 of the Fe–Fe pairs at 4.20 Å and in none at 5.94 Å. The spins form alternating (100) layers, 3.0 Å apart.", "This is the lowest state found from nine collinear starts. The list's distances and energies, per Fe, are from rougher runs with fewer k-points, on the structure relaxed from parallel spins. With the two compared states relaxed and with the full k-points, this state lies 45 meV per Fe below parallel spins. The list leaves out the state without moments, which lies at +481.", "In its magnetic order, a distortion strains the crystal by up to 0.3%, which is averaged out in the structure that is given."]}}